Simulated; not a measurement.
{"formula": "V3Rh4Cu", "space_group": "Pmma", "property": "relaxed structure and formation energy", "method": {"name": "r²SCAN", "program": "dft", "known_error": "On magnetic metals in our tests, it missed measured formation enthalpies by 0.08 eV per atom and volumes by 2% on average. Its competing phases and elements may have used any of our builds. Put on one zero, their energies agreed within 0.13 meV per atom in nine of ten, but about one magnetic run in fifty ended in another state."}, "notes": ["A learned potential took the relaxation's first steps, and DFT finished it. No distortion of lower symmetry was looked for, except any that an order of spins or orbitals brings, so the crystal may be unstable against one.", "The hull is built from a list of measured and predicted phases of these elements, in the same method. Most of those were relaxed by a learned potential and then loosely by DFT, which in a few left the potential's cell as it was.", "In our tests the cohesive energies of 22 transition metals missed by 0.4 eV per atom on average, and a compound carries its elements' errors in proportion.", "The states at the Fermi level are averaged over about 0.1 eV.", "A label such as V1 counts that element's sites, in the structure's order.", "The formation energy is relative to bcc V, fcc Rh and fcc Cu.", "Our list of phases has no other structure of this formula, so none was compared.", "r²SCAN can give a metal moments that are too large, or that the real one lacks, and can choose the wrong order."], "values": {"formation_energy_eV_per_atom": -0.349, "energy_above_hull_meV_per_atom": 39, "cohesive_energy_eV_per_atom": 5.31, "band_gap_eV": 0.0, "states_at_fermi_level_per_eV_per_atom": 0.57, "unenhanced_sommerfeld_coefficient_mJ_per_K2_per_mol_of_atoms": 1.35, "density_g_per_cm3": 9.83, "volume_Å3_per_atom": 13.26, "magnetic_order": "antiferromagnetic", "kind_of_order_is_decided_in_this_method": true, "net_moment_μB_per_formula_unit": 0.0, "dimensions_of_bonding": 3, "is_polar": false, "nearest_neighbours_Å": {"V–Rh": 2.54, "Rh–Cu": 2.6}, "neighbours": {"V1": "8 Rh at 2.63 Å, 2 V at 2.72 Å and 2 Cu at 2.75 Å [cuboctahedron]", "V2": "8 Rh (4 at 2.61, 2 at 2.63 and 2 at 2.66 Å) and 4 V (2 at 2.72 and 2 at 2.76 Å) [anticuboctahedron]", "V3": "8 Rh (2 at 2.54, 4 at 2.64 and 2 at 2.69 Å), 2 Cu at 2.67 Å and 2 V at 2.76 Å [anticuboctahedron]", "Rh1": "6 V (2 at 2.61, 2 at 2.63 and 2 at 2.64 Å), 2 Cu at 2.63 Å and 4 Rh (2 at 2.73, 1 at 2.74 and 1 at 2.77 Å) [cuboctahedron]", "Rh2": "6 V at 2.54 to 2.69 Å, 2 Cu at 2.60 Å and 4 Rh (1 at 2.70, 2 at 2.73 and 1 at 2.81 Å) [anticuboctahedron]", "Cu": "8 Rh (4 at 2.60 and 4 at 2.63 Å) and 4 V (2 at 2.67 and 2 at 2.75 Å) [cuboctahedron]"}, "lowest_mixture_of_other_formulas": [{"formula": "VRh", "space_group": "Cmmm", "share_of_atoms": 0.5, "formation_energy_eV_per_atom": -0.442, "structure_is_from": "the Materials Project"}, {"formula": "VRh2Cu", "space_group": "Pmmn", "share_of_atoms": 0.5, "formation_energy_eV_per_atom": -0.333, "structure_is_from": "Alexandria"}], "energy_above_that_mixture_meV_per_atom": 39}, "structure": {"cell": {"a": 8.596, "b": 5.51, "c": 4.478}, "sites": [["V", "2a", 0, 0, 0], ["V", "2e", 0.25, 0, 0.3707], ["V", "2f", 0.25, 0.5, 0.3541], ["Rh", "4h", 0, 0.2488, 0.5], ["Rh", "4k", 0.25, 0.2547, 0.8742], ["Cu", "2b", 0, 0.5, 0]], "relaxed_in": "r²SCAN", "before_relaxation": {"source": "a calculated one from the Alexandria database", "space_group": "Pmma", "cell": {"a": 8.671, "b": 5.529, "c": 4.536}, "sites": [["V", "2a", 0, 0, 0], ["V", "2e", 0.25, 0, 0.3687], ["V", "2f", 0.25, 0.5, 0.3515], ["Rh", "4h", 0, 0.2483, 0.5], ["Rh", "4k", 0.25, 0.2535, 0.8733], ["Cu", "2b", 0, 0.5, 0]]}}, "run_times": {"relaxation_and_ground_state": ["The learned potential PET-OMat, first guess at the structure, which DFT may not use (16 atoms): 8 s on 4 vCPUs (Intel Xeon).", "r²SCAN single point, 2 runs (16 atoms): 15 s (224 k-points, light settings) and 20 s (48 k-points, spin-polarised) on 4 vCPUs (Intel Xeon).", "r²SCAN single point, 41 runs (spin-polarised): from 10 s (16 atoms, 224 k-points, light settings) to 4.3 min (32 atoms, 128 k-points, light settings) on 16 vCPUs, summing to 64 min.", "r²SCAN relaxation, 6 runs (spin-polarised): from 21 s (16 atoms, 180 k-points, 5 steps) to 3.3 min (32 atoms, 108 k-points, 6 steps) on 16 vCPUs, summing to 12 min.", "r²SCAN single point (16 atoms, 224 k-points, spin-polarised, light settings): 1.8 min on 16 vCPUs (Intel Xeon).", "r²SCAN single point with band energies (32 atoms, 240 k-points, bands at 112 k-points, spin-polarised): 7.0 min on 16 vCPUs (Intel Xeon).", "Together these used 23 vCPU-hours."]}}